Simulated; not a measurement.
{"material": "amorphous Ti₀.₆Sn₀.₄O₂ on GaN", "family": "amorphous insulators on GaN and silicon carbide", "design": {"channel": "GaN", "host": "Ti", "guest": "Sn", "share": 0.4, "nitrogen": 0}, "what": "one periodic stack of amorphous Ti₀.₆Sn₀.₄O₂ and GaN(0001), with two interfaces", "formula": "Ga120Sn15Ti22H18N120O83", "method": "Quenched from the melt with the learned potential PET-MAD, and partly relaxed in r²SCAN with the channel's inner planes held. The barriers use this stack's line-up, HSE06 edges for the channel, and dielectric-dependent PBE0 edges for the vibrating glass. The channel is two mirrored halves, whose backs are capped with hydrogen and face each other across a gap.", "check_against_measurements": {"summary": "Barriers for holes were compared with 18 photoemission values from three groups, mostly of simple oxides on GaN. A change of insulator within one group's values was 0.63 eV off, against 1.03 eV for predicting no change, but among the metal oxides alone it was hardly better than predicting no change. Barriers for electrons failed the same check (1.6 eV off, no better than no change), and oxynitrides, the interface's own dipole and the other properties are unchecked.", "properties": {"barrier for holes": {"bar": "missed, with an error in a change of 0.63 eV, where 0.5 was allowed and predicting no change gives 1.03", "least_change_taken_as_resolved": "0.65 eV"}}, "failed": {"barrier for electrons": "an error in a change of 1.63 eV, against a bar of 0.50 and 1.60 for predicting no change"}}, "known_limit": "Against 12 measured cases on GaN and SiC, ten of this method's conduction edges were within about 0.8 eV, as often high as low. MgO's was about 3 eV too low, and that of an oxide of Al and Ti 1.5 eV too high. So a change in the barrier for electrons between insulators was no better than predicting none.", "caveats": ["By our own rule, a cell is partly crystallised if its cations' strongest Bragg peak is over half a perfect crystal's. Glassy ones have 0.15 to 0.4 of it, and some lie between.", "The hybrid's gaps of these glasses can miss those of real films by about 2 eV either way. Silica's is 9.9 eV against a measured 8.9 (Afanas'ev and Stesmans, 2000), and MgO's barriers on GaN are 2.3 eV for holes and 0.1 for electrons, against a measured 1.2 and 2.8 (Supardan and colleagues, 2019)."], "against_photoemission": "This very pair wasn't compared. In the check's TiO₂ on GaN, the insulator's conduction edge over the channel's valence edge is 0.53 eV above one group's measured value, and the barrier for holes is 0.34 eV above one group's measured value. This design may miss by another amount.", "quench_ps": 13.8, "partly_crystallised": false, "strongest_bragg_peak_of_the_cations": 0.279, "barriers_ev": {"electrons": 0.41, "holes": 1.108}, "r2scan_gap_at_one_k_point_ev": 2.109, "largest_force_left_ev_angstrom": 0.67, "structure_from_learned_potential": {"lattice_angstrom": [[9.567, 5.524, 0.0], [-9.567, 5.524, 0.0], [0.0, 0.0, 46.636]], "sites_fractional": [["Ga", 0.997, 0.4982, 0.5995], ["Ga", 0.1697, 0.8327, 0.6003], ["Ga", 0.0019, 0.9985, 0.6035], ["Ga", 0.1679, 0.3301, 0.6], ["Ga", 0.3265, 0.6588, 0.6019], ["Ga", 0.3329, 0.1628, 0.603], ["Ga", 0.5022, 0.5006, 0.6014], ["Ga", 0.668, 0.8315, 0.6015], ["Ga", 0.5033, 0.9985, 0.6025], ["Ga", 0.6674, 0.3304, 0.6009], ["Ga", 0.8313, 0.6651, 0.6005], ["Ga", 0.8406, 0.1668, 0.604], ["N", 0.1659, 0.6652, 0.5869], ["N", 0.3366, 0.9993, 0.5877], ["N", 0.1676, 0.1617, 0.5877], ["N", 0.3345, 0.4984, 0.5875], ["N", 0.4968, 0.8275, 0.5893], ["N", 0.4988, 0.3303, 0.5888], ["N", 0.6665, 0.665, 0.5868], ["N", 0.8363, 0.9987, 0.5885], ["N", 0.6725, 0.1657, 0.5884], ["N", 0.8296, 0.4979, 0.5867], ["N", 0.0005, 0.832, 0.5887], ["N", 0.0032, 0.3347, 0.5874], ["Ga", 0.167, 0.6666, 0.5455], ["Ga", 0.3343, 0.0005, 0.5461], ["Ga", 0.1668, 0.1653, 0.5462], ["Ga", 0.3336, 0.5001, 0.5459], ["Ga", 0.4995, 0.8325, 0.5467], ["Ga", 0.4994, 0.3327, 0.5465], ["Ga", 0.6664, 0.6664, 0.5456], ["Ga", 0.8343, 0.0004, 0.5467], ["Ga", 0.6681, 0.1665, 0.5466], ["Ga", 0.8324, 0.4997, 0.5454], ["Ga", 1.0, 0.8337, 0.5463], ["Ga", 1.0, 0.3329, 0.5459], ["N", 0.0, 0.5, 0.5322], ["N", 0.1667, 0.8333, 0.5322], ["N", 0.0, 0.0, 0.5322], ["N", 0.1667, 0.3333, 0.5322], ["N", 0.3333, 0.6667, 0.5322], ["N", 0.3333, 0.1667, 0.5322], ["N", 0.5, 0.5, 0.5322], ["N", 0.6667, 0.8333, 0.5322], ["N", 0.5, 0.0, 0.5322], ["N", 0.6667, 0.3333, 0.5322], ["N", 0.8333, 0.6667, 0.5322], ["N", 0.8333, 0.1667, 0.5322], ["Ga", 0.0, 0.5, 0.4902], ["Ga", 0.1667, 0.8333, 0.4902], ["Ga", 0.0, 0.0, 0.4902], ["Ga", 0.1667, 0.3333, 0.4902], ["Ga", 0.3333, 0.6667, 0.4902], ["Ga", 0.3333, 0.1667, 0.4902], ["Ga", 0.5, 0.5, 0.4902], ["Ga", 0.6667, 0.8333, 0.4902], ["Ga", 0.5, 0.0, 0.4902], ["Ga", 0.6667, 0.3333, 0.4902], ["Ga", 0.8333, 0.6667, 0.4902], ["Ga", 0.8333, 0.1667, 0.4902], ["N", 0.1667, 0.6667, 0.4765], ["N", 0.3333, 1.0, 0.4765], ["N", 0.1667, 0.1667, 0.4765], ["N", 0.3333, 0.5, 0.4765], ["N", 0.5, 0.8333, 0.4765], ["N", 0.5, 0.3333, 0.4765], ["N", 0.6667, 0.6667, 0.4765], ["N", 0.8333, 1.0, 0.4765], ["N", 0.6667, 0.1667, 0.4765], ["N", 0.8333, 0.5, 0.4765], ["N", 0.0, 0.8333, 0.4765], ["N", 1.0, 0.3333, 0.4765], ["Ga", 0.1667, 0.6667, 0.4346], ["Ga", 0.3333, 1.0, 0.4346], ["Ga", 0.1667, 0.1667, 0.4346], ["Ga", 0.3333, 0.5, 0.4346], ["Ga", 0.5, 0.8333, 0.4346], ["Ga", 0.5, 0.3333, 0.4346], ["Ga", 0.6667, 0.6667, 0.4346], ["Ga", 0.8333, 1.0, 0.4346], ["Ga", 0.6667, 0.1667, 0.4346], ["Ga", 0.8333, 0.5, 0.4346], ["Ga", 0.0, 0.8333, 0.4346], ["Ga", 1.0, 0.3333, 0.4346], ["N", 0.0, 0.5, 0.4208], ["N", 0.1667, 0.8333, 0.4208], ["N", 0.0, 0.0, 0.4208], ["N", 0.1667, 0.3333, 0.4208], ["N", 0.3333, 0.6667, 0.4208], ["N", 0.3333, 0.1667, 0.4208], ["N", 0.5, 0.5, 0.4208], ["N", 0.6667, 0.8333, 0.4208], ["N", 0.5, 0.0, 0.4208], ["N", 0.6667, 0.3333, 0.4208], ["N", 0.8333, 0.6667, 0.4208], ["N", 0.8333, 0.1667, 0.4208], ["Ga", 0.0, 0.5, 0.3789], ["Ga", 0.1667, 0.8333, 0.3789], ["Ga", 0.0, 0.0, 0.3789], ["Ga", 0.1667, 0.3333, 0.3789], ["Ga", 0.3333, 0.6667, 0.3789], ["Ga", 0.3333, 0.1667, 0.3789], ["Ga", 0.5, 0.5, 0.3789], ["Ga", 0.6667, 0.8333, 0.3789], ["Ga", 0.5, 0.0, 0.3789], ["Ga", 0.6667, 0.3333, 0.3789], ["Ga", 0.8333, 0.6667, 0.3789], ["Ga", 0.8333, 0.1667, 0.3789], ["N", 0.1667, 0.6667, 0.3651], ["N", 0.3333, 1.0, 0.3651], ["N", 0.1667, 0.1667, 0.3651], ["N", 0.3333, 0.5, 0.3651], ["N", 0.5, 0.8333, 0.3651], ["N", 0.5, 0.3333, 0.3651], ["N", 0.6667, 0.6667, 0.3651], ["N", 0.8333, 1.0, 0.3651], ["N", 0.6667, 0.1667, 0.3651], ["N", 0.8333, 0.5, 0.3651], ["N", 0.0, 0.8333, 0.3651], ["N", 1.0, 0.3333, 0.3651], ["H", 0.3333, 1.0, 0.3433], ["H", 0.1667, 0.1667, 0.3433], ["H", 0.3333, 0.5, 0.3433], ["H", 0.5, 0.8333, 0.3433], ["H", 0.6667, 0.6667, 0.3433], ["H", 0.6667, 0.1667, 0.3433], ["H", 0.8333, 0.5, 0.3433], ["H", 0.0, 0.8333, 0.3433], ["H", 1.0, 0.3333, 0.3433], ["Ga", 0.9984, 0.5048, 0.9999], ["Ga", 0.1657, 0.8348, 0.9994], ["Ga", 0.9949, 0.0031, 0.9993], ["Ga", 0.1631, 0.3347, 0.0002], ["Ga", 0.3306, 0.6674, 0.001], ["Ga", 0.326, 0.1658, 1.0], ["Ga", 0.4951, 0.5004, 0.001], ["Ga", 0.6669, 0.8356, 0.9988], ["Ga", 0.4975, 0.0023, 0.0018], ["Ga", 0.6605, 0.3323, 0.0008], ["Ga", 0.829, 0.6666, 0.9975], ["Ga", 0.829, 0.17, 0.0007], ["N", 0.1643, 0.6678, 0.0144], ["N", 0.3304, 0.0025, 0.0141], ["N", 0.1613, 0.1676, 0.0142], ["N", 0.3296, 0.5003, 0.0144], ["N", 0.4995, 0.834, 0.0134], ["N", 0.4941, 0.3331, 0.014], ["N", 0.6642, 0.6674, 0.0131], ["N", 0.8293, 0.003, 0.0139], ["N", 0.6648, 0.1696, 0.0153], ["N", 0.8296, 0.5016, 0.013], ["N", 0.9953, 0.8344, 0.0121], ["N", 0.9971, 0.3367, 0.0136], ["Ga", 0.1664, 0.6668, 0.0557], ["Ga", 0.3327, 0.0004, 0.0556], ["Ga", 0.1659, 0.1667, 0.0556], ["Ga", 0.3328, 0.4998, 0.0559], ["Ga", 0.5006, 0.8333, 0.0554], ["Ga", 0.4991, 0.333, 0.0556], ["Ga", 0.6671, 0.6671, 0.055], ["Ga", 0.8329, 0.0003, 0.0554], ["Ga", 0.667, 0.1673, 0.0562], ["Ga", 0.8331, 0.5006, 0.0551], ["Ga", 0.9992, 0.8334, 0.0546], ["Ga", 0.9998, 0.3339, 0.0554], ["N", 0.0, 0.5, 0.0694], ["N", 0.1667, 0.8333, 0.0694], ["N", 0.0, 0.0, 0.0694], ["N", 0.1667, 0.3333, 0.0694], ["N", 0.3333, 0.6667, 0.0694], ["N", 0.3333, 0.1667, 0.0694], ["N", 0.5, 0.5, 0.0694], ["N", 0.6667, 0.8333, 0.0694], ["N", 0.5, 0.0, 0.0694], ["N", 0.6667, 0.3333, 0.0694], ["N", 0.8333, 0.6667, 0.0694], ["N", 0.8333, 0.1667, 0.0694], ["Ga", 0.0, 0.5, 0.1114], ["Ga", 0.1667, 0.8333, 0.1114], ["Ga", 0.0, 0.0, 0.1114], ["Ga", 0.1667, 0.3333, 0.1114], ["Ga", 0.3333, 0.6667, 0.1114], ["Ga", 0.3333, 0.1667, 0.1114], ["Ga", 0.5, 0.5, 0.1114], ["Ga", 0.6667, 0.8333, 0.1114], ["Ga", 0.5, 0.0, 0.1114], ["Ga", 0.6667, 0.3333, 0.1114], ["Ga", 0.8333, 0.6667, 0.1114], ["Ga", 0.8333, 0.1667, 0.1114], ["N", 0.1667, 0.6667, 0.1251], ["N", 0.3333, 1.0, 0.1251], ["N", 0.1667, 0.1667, 0.1251], ["N", 0.3333, 0.5, 0.1251], ["N", 0.5, 0.8333, 0.1251], ["N", 0.5, 0.3333, 0.1251], ["N", 0.6667, 0.6667, 0.1251], ["N", 0.8333, 1.0, 0.1251], ["N", 0.6667, 0.1667, 0.1251], ["N", 0.8333, 0.5, 0.1251], ["N", 0.0, 0.8333, 0.1251], ["N", 1.0, 0.3333, 0.1251], ["Ga", 0.1667, 0.6667, 0.1671], ["Ga", 0.3333, 1.0, 0.1671], ["Ga", 0.1667, 0.1667, 0.1671], ["Ga", 0.3333, 0.5, 0.1671], ["Ga", 0.5, 0.8333, 0.1671], ["Ga", 0.5, 0.3333, 0.1671], ["Ga", 0.6667, 0.6667, 0.1671], ["Ga", 0.8333, 1.0, 0.1671], ["Ga", 0.6667, 0.1667, 0.1671], ["Ga", 0.8333, 0.5, 0.1671], ["Ga", 0.0, 0.8333, 0.1671], ["Ga", 1.0, 0.3333, 0.1671], ["N", 0.0, 0.5, 0.1808], ["N", 0.1667, 0.8333, 0.1808], ["N", 0.0, 0.0, 0.1808], ["N", 0.1667, 0.3333, 0.1808], ["N", 0.3333, 0.6667, 0.1808], ["N", 0.3333, 0.1667, 0.1808], ["N", 0.5, 0.5, 0.1808], ["N", 0.6667, 0.8333, 0.1808], ["N", 0.5, 0.0, 0.1808], ["N", 0.6667, 0.3333, 0.1808], ["N", 0.8333, 0.6667, 0.1808], ["N", 0.8333, 0.1667, 0.1808], ["Ga", 0.0, 0.5, 0.2228], ["Ga", 0.1667, 0.8333, 0.2228], ["Ga", 0.0, 0.0, 0.2228], ["Ga", 0.1667, 0.3333, 0.2228], ["Ga", 0.3333, 0.6667, 0.2228], ["Ga", 0.3333, 0.1667, 0.2228], ["Ga", 0.5, 0.5, 0.2228], ["Ga", 0.6667, 0.8333, 0.2228], ["Ga", 0.5, 0.0, 0.2228], ["Ga", 0.6667, 0.3333, 0.2228], ["Ga", 0.8333, 0.6667, 0.2228], ["Ga", 0.8333, 0.1667, 0.2228], ["N", 0.1667, 0.6667, 0.2365], ["N", 0.3333, 1.0, 0.2365], ["N", 0.1667, 0.1667, 0.2365], ["N", 0.3333, 0.5, 0.2365], ["N", 0.5, 0.8333, 0.2365], ["N", 0.5, 0.3333, 0.2365], ["N", 0.6667, 0.6667, 0.2365], ["N", 0.8333, 1.0, 0.2365], ["N", 0.6667, 0.1667, 0.2365], ["N", 0.8333, 0.5, 0.2365], ["N", 0.0, 0.8333, 0.2365], ["N", 1.0, 0.3333, 0.2365], ["H", 0.3333, 1.0, 0.2584], ["H", 0.1667, 0.1667, 0.2584], ["H", 0.3333, 0.5, 0.2584], ["H", 0.5, 0.8333, 0.2584], ["H", 0.6667, 0.6667, 0.2584], ["H", 0.6667, 0.1667, 0.2584], ["H", 0.8333, 0.5, 0.2584], ["H", 0.0, 0.8333, 0.2584], ["H", 1.0, 0.3333, 0.2584], ["O", 0.9751, 0.5246, 0.6379], ["O", 0.2592, 0.6032, 0.6407], ["O", 0.3966, 0.4945, 0.8472], ["O", 0.3822, 0.2004, 0.7362], ["O", 0.8241, 0.1887, 0.9606], ["O", 0.5295, 0.0298, 0.9636], ["Sn", 0.0289, 0.1769, 0.6659], ["O", 0.6471, 0.3449, 0.7903], ["O", 0.6348, 0.4836, 0.9173], ["O", 0.9924, 0.04, 0.9607], ["Sn", 0.4773, 0.3216, 0.9376], ["O", 0.2297, 0.9317, 0.872], ["Ti", 0.7497, 0.5071, 0.77], ["O", 0.5273, 0.8425, 0.8031], ["O", 0.8379, 0.6947, 0.9006], ["Sn", 0.7559, 0.9654, 0.7177], ["Sn", 0.7013, 0.8044, 0.7947], ["O", 0.6714, 0.3343, 0.6417], ["Sn", 0.199, 0.7035, 0.9364], ["Ti", 0.5984, 0.4007, 0.7148], ["Ti", 0.4833, 0.6754, 0.8343], ["O", 0.7757, 0.8547, 0.7535], ["O", 0.365, 0.2691, 0.7991], ["O", 0.9909, 0.1807, 0.9181], ["O", 0.0476, 0.6784, 0.9095], ["O", 0.5562, 0.4518, 0.7538], ["O", 0.1354, 0.1986, 0.8353], ["O", 0.7898, 0.8896, 0.9082], ["O", 0.473, 0.6615, 0.6815], ["Ti", 0.0374, 0.6922, 0.7168], ["O", 0.6701, 0.0296, 0.9176], ["O", 0.0035, 0.5186, 0.9596], ["O", 0.5268, 0.0088, 0.6411], ["O", 0.1817, 0.8348, 0.9614], ["O", 0.1591, 0.1137, 0.6922], ["O", 0.8271, 0.3535, 0.9177], ["Ti", 0.0863, 0.5359, 0.7766], ["Sn", 0.5077, 0.146, 0.6632], ["Sn", 0.0294, 0.8297, 0.8842], ["O", 0.5729, 0.9286, 0.7024], ["O", 0.6342, 0.3145, 0.9616], ["O", 0.9257, 0.5437, 0.7911], ["Sn", 0.3328, 0.477, 0.6639], ["O", 0.7064, 0.8455, 0.96], ["Ti", 0.9262, 0.1573, 0.7715], ["O", 0.423, 0.2185, 0.8615], ["O", 0.271, 0.3747, 0.749], ["O", 0.754, 0.8094, 0.695], ["Ti", 0.3382, 0.0097, 0.732], ["Ti", 0.8069, 0.5047, 0.6602], ["O", 0.9599, 0.5653, 0.6871], ["Sn", 0.9799, 0.8934, 0.7575], ["O", 0.6893, 0.8207, 0.6398], ["Ti", 0.1401, 0.6612, 0.6589], ["O", 0.2843, 0.6017, 0.7817], ["O", 0.1801, 0.8247, 0.6403], ["Sn", 0.6882, 0.6951, 0.9279], ["Sn", 0.3364, 0.51, 0.9346], ["O", 0.2393, 0.7054, 0.6924], ["O", 0.494, 0.1668, 0.9165], ["Ti", 0.4734, 0.2505, 0.7748], ["Ti", 0.1393, 0.1459, 0.9337], ["O", 0.8099, 0.6489, 0.9576], ["Sn", 0.9946, 0.3511, 0.9361], ["Ti", 0.9953, 0.7203, 0.8103], ["Ti", 0.5075, 0.8659, 0.8929], ["O", 0.4306, 0.7465, 0.863], ["Ti", 0.6377, 0.1548, 0.9389], ["O", 0.9889, 0.7062, 0.8468], ["O", 0.5045, 0.6736, 0.9149], ["O", 0.3117, 0.3269, 0.9171], ["O", 0.758, 0.4353, 0.7364], ["O", 0.0527, 0.9179, 0.7996], ["O", 0.5037, 0.5223, 0.6406], ["O", 0.5993, 0.2544, 0.6976], ["O", 0.4808, 0.4933, 0.961], ["O", 0.1581, 0.3499, 0.9604], ["O", 0.1712, 0.515, 0.9166], ["Sn", 0.8466, 0.5419, 0.9245], ["O", 0.3682, 0.8532, 0.7397], ["O", 0.3443, 0.0155, 0.6914], ["O", 0.914, 0.124, 0.7005], ["O", 0.4209, 0.389, 0.6972], ["O", 0.5222, 0.0129, 0.8711], ["O", 0.8617, 0.0177, 0.8036], ["O", 0.5249, 0.608, 0.794], ["O", 0.8897, 0.1867, 0.6412], ["O", 0.8156, 0.6974, 0.7922], ["O", 0.158, 0.9085, 0.7405], ["O", 0.3397, 0.1354, 0.6427], ["Ti", 0.4226, 0.7628, 0.7081], ["O", 0.04, 0.0128, 0.6432], ["Ti", 0.1711, 0.9848, 0.6685], ["Ti", 0.2621, 0.2786, 0.7169], ["O", 0.305, 0.1801, 0.9609], ["O", 0.0105, 0.3444, 0.7788], ["O", 0.1728, 0.7437, 0.7967], ["O", 0.7736, 0.0953, 0.7511], ["O", 0.1744, 0.3581, 0.6916], ["Ti", 0.8222, 0.013, 0.9339], ["Sn", 0.3706, 0.8401, 0.7824], ["Sn", 0.3384, 0.3036, 0.8393], ["O", 0.1127, 0.009, 0.9122], ["O", 0.0394, 0.0975, 0.7548], ["O", 0.3246, 0.6556, 0.9615], ["O", 0.4191, 0.0517, 0.7733], ["O", 0.468, 0.6789, 0.7374], ["O", 0.6668, 0.764, 0.8374], ["Ti", 0.4029, 0.5441, 0.7635], ["O", 0.6946, 0.5342, 0.6868], ["O", 0.8052, 0.6462, 0.6405], ["O", 0.0892, 0.5915, 0.7414], ["O", 0.3648, 0.8436, 0.9132], ["Ti", 0.3998, 0.0665, 0.8812], ["Ti", 0.6633, 0.6964, 0.6661], ["Ti", 0.0088, 0.024, 0.8264], ["O", 0.0689, 0.8296, 0.6884], ["O", 0.1948, 0.3146, 0.6388], ["O", 0.964, 0.9325, 0.8578], ["O", 0.9105, 0.702, 0.7399]]}, "structure_after_r2scan": {"lattice_angstrom": [[9.567, 5.524, 0.0], [-9.567, 5.524, 0.0], [0.0, 0.0, 46.636]], "sites_fractional": [["Ga", 0.9959, 0.499, 0.6007], ["Ga", 0.1683, 0.8341, 0.6003], ["Ga", 0.0023, 0.9967, 0.6028], ["Ga", 0.1655, 0.3305, 0.6007], ["Ga", 0.3274, 0.6626, 0.601], ["Ga", 0.3352, 0.1642, 0.6029], ["Ga", 0.5006, 0.5006, 0.6023], ["Ga", 0.6683, 0.8317, 0.6016], ["Ga", 0.5048, 0.0013, 0.6028], ["Ga", 0.6692, 0.3341, 0.5988], ["Ga", 0.8288, 0.6633, 0.6026], ["Ga", 0.838, 0.1652, 0.603], ["N", 0.1644, 0.6662, 0.5872], ["N", 0.3364, 0.9996, 0.5879], ["N", 0.1686, 0.1642, 0.5883], ["N", 0.3328, 0.4986, 0.588], ["N", 0.4981, 0.8303, 0.5893], ["N", 0.4983, 0.3324, 0.5884], ["N", 0.6655, 0.6637, 0.5874], ["N", 0.8365, 0.9977, 0.5882], ["N", 0.6721, 0.1667, 0.5878], ["N", 0.8329, 0.5022, 0.5867], ["N", 0.9978, 0.8293, 0.5888], ["N", 0.0017, 0.3355, 0.5879], ["Ga", 0.1663, 0.6666, 0.5456], ["Ga", 0.3343, 0.0005, 0.5462], ["Ga", 0.1671, 0.1659, 0.5463], ["Ga", 0.3335, 0.4998, 0.546], ["Ga", 0.4999, 0.8333, 0.5466], ["Ga", 0.4989, 0.3332, 0.5462], ["Ga", 0.6667, 0.6661, 0.546], ["Ga", 0.8341, 0.9999, 0.5464], ["Ga", 0.6678, 0.1662, 0.5461], ["Ga", 0.8336, 0.5011, 0.5455], ["Ga", 0.999, 0.8327, 0.5464], ["Ga", 0.9999, 0.3335, 0.5461], ["N", 0.0, 0.5, 0.5322], ["N", 0.1667, 0.8333, 0.5322], ["N", 0.0, 0.0, 0.5322], ["N", 0.1667, 0.3333, 0.5322], ["N", 0.3333, 0.6667, 0.5322], ["N", 0.3333, 0.1667, 0.5322], ["N", 0.5, 0.5, 0.5322], ["N", 0.6667, 0.8333, 0.5322], ["N", 0.5, 0.0, 0.5322], ["N", 0.6667, 0.3333, 0.5322], ["N", 0.8333, 0.6667, 0.5322], ["N", 0.8333, 0.1667, 0.5322], ["Ga", 0.0, 0.5, 0.4902], ["Ga", 0.1667, 0.8333, 0.4902], ["Ga", 0.0, 0.0, 0.4902], ["Ga", 0.1667, 0.3333, 0.4902], ["Ga", 0.3333, 0.6667, 0.4902], ["Ga", 0.3333, 0.1667, 0.4902], ["Ga", 0.5, 0.5, 0.4902], ["Ga", 0.6667, 0.8333, 0.4902], ["Ga", 0.5, 0.0, 0.4902], ["Ga", 0.6667, 0.3333, 0.4902], ["Ga", 0.8333, 0.6667, 0.4902], ["Ga", 0.8333, 0.1667, 0.4902], ["N", 0.1667, 0.6667, 0.4765], ["N", 0.3333, 1.0, 0.4765], ["N", 0.1667, 0.1667, 0.4765], ["N", 0.3333, 0.5, 0.4765], ["N", 0.5, 0.8333, 0.4765], ["N", 0.5, 0.3333, 0.4765], ["N", 0.6667, 0.6667, 0.4765], ["N", 0.8333, 1.0, 0.4765], ["N", 0.6667, 0.1667, 0.4765], ["N", 0.8333, 0.5, 0.4765], ["N", 0.0, 0.8333, 0.4765], ["N", 1.0, 0.3333, 0.4765], ["Ga", 0.1667, 0.6667, 0.4346], ["Ga", 0.3333, 1.0, 0.4346], ["Ga", 0.1667, 0.1667, 0.4346], ["Ga", 0.3333, 0.5, 0.4346], ["Ga", 0.5, 0.8333, 0.4346], ["Ga", 0.5, 0.3333, 0.4346], ["Ga", 0.6667, 0.6667, 0.4346], ["Ga", 0.8333, 1.0, 0.4346], ["Ga", 0.6667, 0.1667, 0.4346], ["Ga", 0.8333, 0.5, 0.4346], ["Ga", 0.0, 0.8333, 0.4346], ["Ga", 1.0, 0.3333, 0.4346], ["N", 0.0, 0.5, 0.4208], ["N", 0.1667, 0.8333, 0.4208], ["N", 0.0, 0.0, 0.4208], ["N", 0.1667, 0.3333, 0.4208], ["N", 0.3333, 0.6667, 0.4208], ["N", 0.3333, 0.1667, 0.4208], ["N", 0.5, 0.5, 0.4208], ["N", 0.6667, 0.8333, 0.4208], ["N", 0.5, 0.0, 0.4208], ["N", 0.6667, 0.3333, 0.4208], ["N", 0.8333, 0.6667, 0.4208], ["N", 0.8333, 0.1667, 0.4208], ["Ga", 0.0, 0.5, 0.3789], ["Ga", 0.1667, 0.8333, 0.3789], ["Ga", 0.0, 0.0, 0.3789], ["Ga", 0.1667, 0.3333, 0.3789], ["Ga", 0.3333, 0.6667, 0.3789], ["Ga", 0.3333, 0.1667, 0.3789], ["Ga", 0.5, 0.5, 0.3789], ["Ga", 0.6667, 0.8333, 0.3789], ["Ga", 0.5, 0.0, 0.3789], ["Ga", 0.6667, 0.3333, 0.3789], ["Ga", 0.8333, 0.6667, 0.3789], ["Ga", 0.8333, 0.1667, 0.3789], ["N", 0.1667, 0.6667, 0.3651], ["N", 0.3333, 1.0, 0.3651], ["N", 0.1667, 0.1667, 0.3651], ["N", 0.3333, 0.5, 0.3651], ["N", 0.5, 0.8333, 0.3651], ["N", 0.5, 0.3333, 0.3651], ["N", 0.6667, 0.6667, 0.3651], ["N", 0.8333, 1.0, 0.3651], ["N", 0.6667, 0.1667, 0.3651], ["N", 0.8333, 0.5, 0.3651], ["N", 0.0, 0.8333, 0.3651], ["N", 1.0, 0.3333, 0.3651], ["H", 0.3333, 1.0, 0.3433], ["H", 0.1667, 0.1667, 0.3433], ["H", 0.3333, 0.5, 0.3433], ["H", 0.5, 0.8333, 0.3433], ["H", 0.6667, 0.6667, 0.3433], ["H", 0.6667, 0.1667, 0.3433], ["H", 0.8333, 0.5, 0.3433], ["H", 0.0, 0.8333, 0.3433], ["H", 1.0, 0.3333, 0.3433], ["Ga", 0.0003, 0.5041, 0.9999], ["Ga", 0.1682, 0.8336, 0.999], ["Ga", 0.9972, 0.0024, 0.9994], ["Ga", 0.1652, 0.334, 0.0004], ["Ga", 0.3327, 0.6662, 0.0011], ["Ga", 0.328, 0.165, 0.0], ["Ga", 0.4974, 0.4991, 0.0012], ["Ga", 0.6691, 0.8344, 0.9986], ["Ga", 0.4996, 0.0013, 0.0016], ["Ga", 0.6627, 0.3313, 0.0009], ["Ga", 0.8316, 0.6662, 0.9976], ["Ga", 0.8312, 0.1691, 0.0008], ["N", 0.1664, 0.6669, 0.0143], ["N", 0.3324, 0.0014, 0.0139], ["N", 0.1636, 0.1671, 0.0141], ["N", 0.3319, 0.4994, 0.0144], ["N", 0.5017, 0.8332, 0.0132], ["N", 0.4964, 0.3319, 0.014], ["N", 0.6666, 0.6666, 0.0129], ["N", 0.8313, 0.0021, 0.0137], ["N", 0.6668, 0.1687, 0.0151], ["N", 0.8317, 0.5009, 0.0128], ["N", 0.9982, 0.8339, 0.0119], ["N", 0.999, 0.3362, 0.0135], ["Ga", 0.1665, 0.6668, 0.0557], ["Ga", 0.3329, 0.0002, 0.0556], ["Ga", 0.1662, 0.1667, 0.0556], ["Ga", 0.333, 0.4997, 0.0559], ["Ga", 0.5009, 0.8333, 0.0554], ["Ga", 0.4993, 0.3328, 0.0557], ["Ga", 0.6673, 0.6671, 0.0551], ["Ga", 0.833, 0.0002, 0.0554], ["Ga", 0.667, 0.1672, 0.0562], ["Ga", 0.8333, 0.5006, 0.0551], ["Ga", 0.9996, 0.8333, 0.0546], ["Ga", 1.0, 0.334, 0.0555], ["N", 0.0, 0.5, 0.0694], ["N", 0.1667, 0.8333, 0.0694], ["N", 0.0, 0.0, 0.0694], ["N", 0.1667, 0.3333, 0.0694], ["N", 0.3333, 0.6667, 0.0694], ["N", 0.3333, 0.1667, 0.0694], ["N", 0.5, 0.5, 0.0694], ["N", 0.6667, 0.8333, 0.0694], ["N", 0.5, 0.0, 0.0694], ["N", 0.6667, 0.3333, 0.0694], ["N", 0.8333, 0.6667, 0.0694], ["N", 0.8333, 0.1667, 0.0694], ["Ga", 0.0, 0.5, 0.1114], ["Ga", 0.1667, 0.8333, 0.1114], ["Ga", 0.0, 0.0, 0.1114], ["Ga", 0.1667, 0.3333, 0.1114], ["Ga", 0.3333, 0.6667, 0.1114], ["Ga", 0.3333, 0.1667, 0.1114], ["Ga", 0.5, 0.5, 0.1114], ["Ga", 0.6667, 0.8333, 0.1114], ["Ga", 0.5, 0.0, 0.1114], ["Ga", 0.6667, 0.3333, 0.1114], ["Ga", 0.8333, 0.6667, 0.1114], ["Ga", 0.8333, 0.1667, 0.1114], ["N", 0.1667, 0.6667, 0.1251], ["N", 0.3333, 1.0, 0.1251], ["N", 0.1667, 0.1667, 0.1251], ["N", 0.3333, 0.5, 0.1251], ["N", 0.5, 0.8333, 0.1251], ["N", 0.5, 0.3333, 0.1251], ["N", 0.6667, 0.6667, 0.1251], ["N", 0.8333, 1.0, 0.1251], ["N", 0.6667, 0.1667, 0.1251], ["N", 0.8333, 0.5, 0.1251], ["N", 0.0, 0.8333, 0.1251], ["N", 1.0, 0.3333, 0.1251], ["Ga", 0.1667, 0.6667, 0.1671], ["Ga", 0.3333, 1.0, 0.1671], ["Ga", 0.1667, 0.1667, 0.1671], ["Ga", 0.3333, 0.5, 0.1671], ["Ga", 0.5, 0.8333, 0.1671], ["Ga", 0.5, 0.3333, 0.1671], ["Ga", 0.6667, 0.6667, 0.1671], ["Ga", 0.8333, 1.0, 0.1671], ["Ga", 0.6667, 0.1667, 0.1671], ["Ga", 0.8333, 0.5, 0.1671], ["Ga", 0.0, 0.8333, 0.1671], ["Ga", 1.0, 0.3333, 0.1671], ["N", 0.0, 0.5, 0.1808], ["N", 0.1667, 0.8333, 0.1808], ["N", 0.0, 0.0, 0.1808], ["N", 0.1667, 0.3333, 0.1808], ["N", 0.3333, 0.6667, 0.1808], ["N", 0.3333, 0.1667, 0.1808], ["N", 0.5, 0.5, 0.1808], ["N", 0.6667, 0.8333, 0.1808], ["N", 0.5, 0.0, 0.1808], ["N", 0.6667, 0.3333, 0.1808], ["N", 0.8333, 0.6667, 0.1808], ["N", 0.8333, 0.1667, 0.1808], ["Ga", 0.0, 0.5, 0.2228], ["Ga", 0.1667, 0.8333, 0.2228], ["Ga", 0.0, 0.0, 0.2228], ["Ga", 0.1667, 0.3333, 0.2228], ["Ga", 0.3333, 0.6667, 0.2228], ["Ga", 0.3333, 0.1667, 0.2228], ["Ga", 0.5, 0.5, 0.2228], ["Ga", 0.6667, 0.8333, 0.2228], ["Ga", 0.5, 0.0, 0.2228], ["Ga", 0.6667, 0.3333, 0.2228], ["Ga", 0.8333, 0.6667, 0.2228], ["Ga", 0.8333, 0.1667, 0.2228], ["N", 0.1667, 0.6667, 0.2365], ["N", 0.3333, 1.0, 0.2365], ["N", 0.1667, 0.1667, 0.2365], ["N", 0.3333, 0.5, 0.2365], ["N", 0.5, 0.8333, 0.2365], ["N", 0.5, 0.3333, 0.2365], ["N", 0.6667, 0.6667, 0.2365], ["N", 0.8333, 1.0, 0.2365], ["N", 0.6667, 0.1667, 0.2365], ["N", 0.8333, 0.5, 0.2365], ["N", 0.0, 0.8333, 0.2365], ["N", 1.0, 0.3333, 0.2365], ["H", 0.3333, 1.0, 0.2584], ["H", 0.1667, 0.1667, 0.2584], ["H", 0.3333, 0.5, 0.2584], ["H", 0.5, 0.8333, 0.2584], ["H", 0.6667, 0.6667, 0.2584], ["H", 0.6667, 0.1667, 0.2584], ["H", 0.8333, 0.5, 0.2584], ["H", 0.0, 0.8333, 0.2584], ["H", 1.0, 0.3333, 0.2584], ["O", 0.977, 0.5241, 0.6398], ["O", 0.2647, 0.6191, 0.6402], ["O", 0.4362, 0.4938, 0.8471], ["O", 0.5215, 0.2179, 0.7418], ["O", 0.8283, 0.1855, 0.9605], ["O", 0.532, 0.0248, 0.9632], ["Sn", 0.0161, 0.1558, 0.6636], ["O", 0.6737, 0.3538, 0.7939], ["O", 0.6428, 0.4809, 0.9174], ["O", 0.9957, 0.0362, 0.9606], ["Sn", 0.4834, 0.3188, 0.9375], ["O", 0.2422, 0.934, 0.8735], ["Ti", 0.7675, 0.5176, 0.7739], ["O", 0.5532, 0.8414, 0.8015], ["O", 0.8459, 0.6926, 0.8998], ["Sn", 0.7652, 0.9747, 0.719], ["Sn", 0.7268, 0.8114, 0.794], ["O", 0.6743, 0.3479, 0.6383], ["Sn", 0.2059, 0.7003, 0.9361], ["Ti", 0.6181, 0.411, 0.7188], ["Ti", 0.5126, 0.6758, 0.8344], ["O", 0.8192, 0.8798, 0.7537], ["O", 0.3896, 0.2474, 0.7969], ["O", 0.9957, 0.1775, 0.9179], ["O", 0.0555, 0.6756, 0.9088], ["O", 0.5948, 0.5077, 0.7515], ["O", 0.1665, 0.2108, 0.8338], ["O", 0.7905, 0.8848, 0.9076], ["O", 0.4761, 0.6593, 0.6846], ["Ti", 0.093, 0.6986, 0.7188], ["O", 0.6776, 0.0282, 0.9177], ["O", 0.0066, 0.5159, 0.9592], ["O", 0.5323, 0.0199, 0.6414], ["O", 0.1867, 0.8306, 0.961], ["O", 0.1593, 0.1255, 0.689], ["O", 0.8341, 0.3523, 0.9173], ["Ti", 0.1015, 0.533, 0.779], ["Sn", 0.5355, 0.174, 0.662], ["Sn", 0.0394, 0.8295, 0.8841], ["O", 0.5735, 0.9382, 0.7072], ["O", 0.6389, 0.3108, 0.9615], ["O", 0.9436, 0.5513, 0.7916], ["Sn", 0.3237, 0.4952, 0.6625], ["O", 0.7106, 0.8426, 0.9597], ["Ti", 0.9296, 0.1621, 0.773], ["O", 0.4484, 0.2134, 0.8579], ["O", 0.299, 0.3782, 0.7529], ["O", 0.7554, 0.8206, 0.695], ["Ti", 0.3794, 0.0339, 0.7312], ["Ti", 0.7968, 0.4957, 0.6654], ["O", 0.9751, 0.5957, 0.6885], ["Sn", 0.037, 0.9457, 0.756], ["O", 0.6815, 0.8154, 0.6399], ["Ti", 0.1329, 0.667, 0.6591], ["O", 0.2981, 0.5957, 0.7832], ["O", 0.1723, 0.8302, 0.6408], ["Sn", 0.6956, 0.6919, 0.9276], ["Sn", 0.3409, 0.5053, 0.9349], ["O", 0.2423, 0.6907, 0.6925], ["O", 0.5018, 0.1654, 0.9158], ["Ti", 0.5123, 0.2073, 0.7814], ["Ti", 0.1443, 0.1426, 0.934], ["O", 0.8178, 0.6495, 0.9573], ["Sn", 0.9993, 0.3478, 0.9361], ["Ti", 0.0198, 0.7336, 0.8082], ["Ti", 0.5207, 0.8608, 0.8933], ["O", 0.453, 0.7428, 0.8627], ["Ti", 0.6426, 0.151, 0.9391], ["O", 0.0088, 0.7206, 0.8448], ["O", 0.5107, 0.6668, 0.9151], ["O", 0.318, 0.3233, 0.917], ["O", 0.7882, 0.4675, 0.7389], ["O", 0.0733, 0.9356, 0.799], ["O", 0.493, 0.5191, 0.642], ["O", 0.6751, 0.3161, 0.6898], ["O", 0.4848, 0.4882, 0.9611], ["O", 0.1614, 0.3449, 0.9604], ["O", 0.1759, 0.5096, 0.9165], ["Sn", 0.8554, 0.5412, 0.9248], ["O", 0.3253, 0.8391, 0.7378], ["O", 0.3866, 0.0599, 0.692], ["O", 0.9172, 0.1322, 0.6995], ["O", 0.427, 0.343, 0.7068], ["O", 0.5338, 0.0056, 0.8709], ["O", 0.8808, 0.028, 0.8041], ["O", 0.5446, 0.6083, 0.795], ["O", 0.8759, 0.17, 0.6406], ["O", 0.832, 0.7003, 0.7921], ["O", 0.2387, 0.0563, 0.7416], ["O", 0.3509, 0.1436, 0.6427], ["Ti", 0.4284, 0.7648, 0.7093], ["O", 0.0424, 0.0063, 0.6425], ["Ti", 0.1947, 0.0003, 0.6689], ["Ti", 0.2528, 0.2797, 0.7188], ["O", 0.3104, 0.1764, 0.9606], ["O", 0.0134, 0.3419, 0.784], ["O", 0.1907, 0.7427, 0.7964], ["O", 0.7775, 0.1026, 0.7518], ["O", 0.2113, 0.3901, 0.6965], ["Ti", 0.8279, 0.0089, 0.934], ["Sn", 0.3836, 0.8108, 0.7798], ["Sn", 0.3703, 0.3051, 0.8358], ["O", 0.1141, 0.0037, 0.9127], ["O", 0.0551, 0.1343, 0.7519], ["O", 0.3277, 0.6502, 0.9616], ["O", 0.444, 0.0174, 0.7785], ["O", 0.4785, 0.7066, 0.7418], ["O", 0.6964, 0.7714, 0.8368], ["Ti", 0.4452, 0.5452, 0.7619], ["O", 0.6944, 0.5485, 0.6897], ["O", 0.7968, 0.6393, 0.6427], ["O", 0.0965, 0.5631, 0.7421], ["O", 0.3743, 0.8334, 0.9127], ["Ti", 0.4164, 0.0659, 0.8803], ["Ti", 0.6668, 0.6975, 0.667], ["Ti", 0.0297, 0.037, 0.8271], ["O", 0.136, 0.8629, 0.6944], ["O", 0.1771, 0.323, 0.6409], ["O", 0.9847, 0.9446, 0.8583], ["O", 0.0218, 0.7665, 0.7461]]}, "definitions": "The barrier for holes is the channel's valence edge less the insulator's, and that for electrons is the insulator's conduction edge less the channel's. By our own rule, the glass's valence edge passes over one filled level for every 20 anions, which in oxides usually puts it 0.2 to 0.7 eV under the highest, and with nitrogen can put it further. Its conduction edge passes over up to as many empty levels that are spread over fewer than ten atoms.", "run_times": ["r²SCAN and HSE06 on the channel's crystal (4 atoms): 11 s on 16 vCPUs (Intel Xeon).", "melt, quench and vibrations of the glass with PET-MAD, 6 runs (105 atoms): 1,969 to 2,118 s each on 4 vCPUs (AMD EPYC).", "r²SCAN relaxation of the glass in the DFT code, 6 runs (105 atoms): 303 to 502 s each on 16 vCPUs (Intel Xeon).", "levels of the glass in the DFT code, once with HSE06 and twice with dielectric-dependent PBE0, 6 runs (105 atoms): 465 to 864 s each on 16 vCPUs (Intel Xeon).", "melt and quench of the insulator on the channel with PET-MAD, 10 runs (288 atoms): 714 to 1,967 s each on 16 vCPUs (AMD EPYC, Intel Xeon).", "r²SCAN relaxation of the stack in the DFT code, 10 runs (378 atoms): 444 to 991 s each on 16 vCPUs (Intel Xeon)."]}